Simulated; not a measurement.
{"property": "core-level binding energies and their shifts (XPS)", "surface": "bare NiAl(110)", "species": "Cr(CO)6 (hexacarbonylchromium), adsorbed whole. 2 of its C are each bonded to 1 Ni of the surface; 2 of its O are each bonded to 1 Al of the surface.", "structure_from": "r²SCAN+rVV10 in our DFT code relaxed it, after a search with a learned potential. It's the lowest structure found in which the adsorbate stays whole, but the search also met a lower product of a reaction. In that functional it lies at -0.53 eV from the clean slab and the free adsorbate.", "series": ["Core levels after adsorption of the metal carbonyls on bare NiAl(110), changing the metal", "Core levels after adsorption of Cr(CO)6 on bare silicides and aluminides, changing the compound"], "slab": "The slab was cut from the bulk crystal, with 4 atomic layers. The lowest 2 are held at the bulk's places. Here its cell has 32 Ni, 32 Al, Cr, 6 C and 6 O in all, on 0.92 nm², which makes 1.08 of the added species per nm².", "definition": "A binding energy is the energy that takes one electron out of that atom's core shell, with the other electrons relaxed and the nuclei held, as in the main line of an X-ray photoelectron spectrum (XPS). It counts from the Fermi level. For a shift from a gas, the clean face's work function is added. A shift is this line less the other, so that a positive one is a higher binding energy. Its initial-state part is the change in the depth of the shell's Kohn–Sham level without a hole, and its final-state part is the rest, which is negative where the hole is better screened. Satellites, multiplets and vibrations are left out.", "method": "Plane-wave PAW DFT in VASP 6.6.1, in r²SCAN, RPBE and PBEsol, all on that one structure, with a cutoff of 450 eV, real-space projectors, Gaussian smearing of 0.15 eV, a Γ-centred 3×3 mesh, and the Coulomb kernel cut off across the vacuum. The PAW files are Ni, Al_GW, Cr_sv, C and O. Each energy is the difference of two self-consistent total energies, with and without the hole (ΔSCF). The hole is spherical and has no spin, and the rest of the core is frozen. The runs have no spin. The electron goes to the Fermi level. Our own classical correction, for a charge and its mirror image with the calculated dipole, takes out the repulsion of the hole's periodic images. Charges are Bader's, from critic2, and count the hole's own. They're only a rough guide to a shift, since a hole makes its atom's basin swell, and the border between two atoms of one element moves easily. So a species' gain of Bader electrons overstates what the hole draws from the slab, most of all where its atom is bonded to the surface. A bond here is a distance within about 0.4 Å of the sum of two covalent radii.", "scale": "The calculation gives only differences, so each functional is made to match one measured line of each element, which no shift depends on: Cr 2p3/2 at 574.26 eV from the Fermi level in chromium (as given by NIST Technical Note 1289); O 1s at 539.9 eV in H2O gas (as given by Ozaki et al., 2016); C 1s at 290.84 eV in CH4 gas (as given by Wang and Chong, 2025); Ni 2p3/2 at 852.8 eV from the Fermi level in NiAl (as given by Hsu et al., 1988); Al 2p3/2 at 72.7 eV from the Fermi level in aluminium (as given by Preobrajenski et al., 2021).", "known_errors": "Our lab check was on faces of metals, clean and with atoms or small molecules. r²SCAN missed 19 measured shifts of the substrate's own top atoms by 0.07 eV on average, or 20% of their mean size (RPBE by 0.06 eV and PBEsol by 0.06 eV), and by 0.1 at most, and had the right sign in 15 of the 15 of 0.2 eV or more. It missed 34 binding energies by 0.20 eV on average, or 0.05% (RPBE by 0.26 eV and PBEsol by 0.27 eV), and by 0.7 at most. In a change of those from one species or surface to another it missed by 0.29 eV, or 23% of the changes' mean size. That met our own marks. It had no case like this one, with such a species on this sort of substrate, so these values' errors may be larger. A transition metal's own line in a compound is less sure: r²SCAN missed 6 measured shifts of Ti, Cr, Fe and Co between gases by 0.45 eV on average, or 18% (HSE06 by 0.30 eV). The scale of Cr and Al is set in a metallic crystal, and carries over to other materials less well. On such scales r²SCAN's binding energies of gases were off from measurements by -0.1 to +0.1 eV for Sn, -1.2 to -0.3 eV for Ti, -1.1 to -0.3 eV for Cr, +0.3 to +0.4 eV for Fe and +0.2 to +0.9 eV for Co (at most 0.3%), and no other element was tested. A distance between such a line and another element's has that error too, and shifts between like compounds should be surer. On the molecules by which we chose the PAW files, r²SCAN's shifts differed on average from those of all-electron PySCF, whose whole core relaxes, by 0.07 eV for Cr (1%; 2 molecules; 0.01 eV in the final-state part alone), 0.03 eV for O (2%; 8 molecules; 0.05 eV in the final-state part alone), 0.05 eV for C (1%; 10 molecules; 0.03 eV in the final-state part alone), 0.08 eV for Ni (8%; 3 molecules; 0.23 eV in the final-state part alone) and 0.15 eV for Al (6%; 6 molecules; 0.09 eV in the final-state part alone). In tests on Al, Cu or Ru, a line moved by 0.02 eV on average and 0.07 at most with the holes twice as far apart, at the same coverage (6 holes, in PBEsol); by 0.01 eV on average and 0.02 at most with a finer k-mesh (6 holes, in PBEsol); by 0.04 eV on average and 0.14 at most with a cutoff of 600 eV and exact projectors (6 holes, in r²SCAN). At the top of a tall species the holes' distance moved one by 0.11 eV. No thicker slab of a metal was tested. No shift of a surface species from a free molecule was checked against measurements, and such a one also has the error of the face's vacuum level. The lines are for this coverage, and include the field of the species in the other cells. In three PBEsol tests outside metals, a quarter of the coverage moved a line by 0.14 to 0.37 eV, or 14 to 27% of the species' change to the vacuum level. A line also depends on its structure: bonds 0.02 Å shorter moved one molecule's Hf 4f by 0.22 eV.", "substrate": {"about": "Its own lines are of a hole in a supercell of 128 atoms of the bulk crystal, at the slab's calculated lattice. The scales' crystals have lattices of their own, so even a pure metal's line can differ a little from the one that sets its scale.", "binding_energy_eV": {"Ni 2p3/2": {"r²SCAN": 852.87, "RPBE": 852.87, "PBEsol": 852.87}, "Al 2p3/2": {"r²SCAN": 72.42, "RPBE": 72.48, "PBEsol": 72.46}}, "clean_face's_work_function_eV": {"r²SCAN": 4.83, "RPBE": 4.62, "PBEsol": 4.81}, "work_function_with_the_species_in_r²SCAN_eV": 4.94}, "lines": [{"line": "Cr 2p3/2", "atom": "Cr1", "which_is": "Cr in Cr(CO)6, bonded to 6 C", "atoms_like_it_with_itself": 1, "bond_lengths_ang": {"C": [1.85, 1.86, 1.91, 1.92, 2.09, 2.09]}, "height_over_the_clean_face's_outermost_heavy_atom_ang": 2.5, "binding_energy_eV": {"r²SCAN": 574.94, "RPBE": 574.97, "PBEsol": 574.93}, "shifts": [{"from": "free Cr(CO)6's Cr bonded to 6 C", "eV": {"r²SCAN": -1.9, "RPBE": -2.01, "PBEsol": -1.96}, "initial-state_part_in_r²SCAN_eV": 0.62, "final-state_part_in_r²SCAN_eV": -2.52}], "in_r²SCAN": {"bader_charge_without_and_with_the_hole_e": [1.19, 0.95], "species'_gain_of_bader_electrons_with_the_hole": 0.91, "correction_for_the_hole's_images_already_included_eV": -0.02}}, {"line": "O 1s", "atom": "O2", "which_is": "O in Cr(CO)6, bonded to C, and to Al of the surface", "atoms_like_it_with_itself": 2, "bond_lengths_ang": {"C": [1.24], "surface Al": [1.97]}, "height_over_the_clean_face's_outermost_heavy_atom_ang": 2.0, "binding_energy_eV": {"r²SCAN": 531.66, "RPBE": 531.62, "PBEsol": 531.77}, "shifts": [{"from": "free Cr(CO)6's O bonded to C", "eV": {"r²SCAN": -3.42, "RPBE": -3.44, "PBEsol": -3.32}, "initial-state_part_in_r²SCAN_eV": -0.51, "final-state_part_in_r²SCAN_eV": -2.91}], "in_r²SCAN": {"bader_charge_without_and_with_the_hole_e": [-1.31, -0.84], "species'_gain_of_bader_electrons_with_the_hole": 0.9, "correction_for_the_hole's_images_already_included_eV": 0.0}}, {"line": "C 1s", "atom": "C3", "which_is": "C in Cr(CO)6, bonded to O and Cr, and to Ni of the surface", "atoms_like_it_with_itself": 2, "bond_lengths_ang": {"O": [1.24], "Cr": [2.09], "surface Ni": [1.82]}, "height_over_the_clean_face's_outermost_heavy_atom_ang": 1.6, "binding_energy_eV": {"r²SCAN": 285.46, "RPBE": 285.4, "PBEsol": 285.63}, "shifts": [{"from": "free Cr(CO)6's C bonded to O and Cr", "eV": {"r²SCAN": -3.27, "RPBE": -3.2, "PBEsol": -3.12}, "initial-state_part_in_r²SCAN_eV": 0.42, "final-state_part_in_r²SCAN_eV": -3.69}], "in_r²SCAN": {"bader_charge_without_and_with_the_hole_e": [0.43, -0.3], "species'_gain_of_bader_electrons_with_the_hole": 1.14, "correction_for_the_hole's_images_already_included_eV": 0.0}}, {"line": "O 1s", "atom": "O4", "which_is": "O in Cr(CO)6, bonded to C", "atoms_like_it_with_itself": 4, "bond_lengths_ang": {"C": [1.14]}, "height_over_the_clean_face's_outermost_heavy_atom_ang": 4.7, "doubt": "The hole draws much of an electron from the slab, although it lies over 4 Å above the surface. That state may be weak in a spectrum, whose main line would then lie higher.", "binding_energy_eV": {"r²SCAN": 533.09, "RPBE": 533.0, "PBEsol": 533.08}, "shifts": [{"from": "free Cr(CO)6's O bonded to C", "eV": {"r²SCAN": -2.0, "RPBE": -2.06, "PBEsol": -2.01}, "initial-state_part_in_r²SCAN_eV": 0.12, "final-state_part_in_r²SCAN_eV": -2.12}], "in_r²SCAN": {"bader_charge_without_and_with_the_hole_e": [-1.13, -0.72], "species'_gain_of_bader_electrons_with_the_hole": 0.88, "correction_for_the_hole's_images_already_included_eV": -0.05}}, {"line": "C 1s", "atom": "C5", "which_is": "C in Cr(CO)6, bonded to O and Cr", "atoms_like_it_with_itself": 4, "bond_lengths_ang": {"O": [1.14], "Cr": [1.91]}, "height_over_the_clean_face's_outermost_heavy_atom_ang": 2.8, "binding_energy_eV": {"r²SCAN": 286.3, "RPBE": 286.11, "PBEsol": 286.33}, "shifts": [{"from": "free Cr(CO)6's C bonded to O and Cr", "eV": {"r²SCAN": -2.44, "RPBE": -2.49, "PBEsol": -2.42}, "initial-state_part_in_r²SCAN_eV": 0.23, "final-state_part_in_r²SCAN_eV": -2.67}], "in_r²SCAN": {"bader_charge_without_and_with_the_hole_e": [0.86, 0.24], "species'_gain_of_bader_electrons_with_the_hole": 0.97, "range_of_the_like_atoms'_initial-state_shifts_from_this_one_eV": [0.0, 0.11], "correction_for_the_hole's_images_already_included_eV": 0.0}}, {"line": "Ni 2p3/2", "atom": "Ni6", "which_is": "surface Ni bonded to 6 Al and 4 Ni, and to C of the species", "atoms_like_it_with_itself": 2, "bond_lengths_ang": {"Al": [2.49, 2.5, 2.52, 2.54, 2.55, 2.57], "Ni": [2.88, 2.88, 2.89, 2.93], "species C": [1.82]}, "height_over_the_clean_face's_outermost_heavy_atom_ang": 0.0, "binding_energy_eV": {"r²SCAN": 853.57, "RPBE": 853.51, "PBEsol": 853.49}, "shifts": [{"from": "the substrate's own line", "eV": {"r²SCAN": 0.69, "RPBE": 0.64, "PBEsol": 0.62}, "initial-state_part_in_r²SCAN_eV": 0.69, "final-state_part_in_r²SCAN_eV": 0.0}], "in_r²SCAN": {"bader_charge_without_and_with_the_hole_e": [-1.21, -0.56], "correction_for_the_hole's_images_already_included_eV": 0.0}}, {"line": "Al 2p3/2", "atom": "Al7", "which_is": "surface Al bonded to 6 Ni and 4 Al, and to O of the species", "atoms_like_it_with_itself": 2, "bond_lengths_ang": {"Ni": [2.41, 2.49, 2.57, 2.58, 2.58, 2.61], "Al": [2.81, 2.93, 2.96, 3.02], "species O": [1.97]}, "height_over_the_clean_face's_outermost_heavy_atom_ang": 0.1, "binding_energy_eV": {"r²SCAN": 73.02, "RPBE": 73.04, "PBEsol": 73.01}, "shifts": [{"from": "the substrate's own line", "eV": {"r²SCAN": 0.6, "RPBE": 0.56, "PBEsol": 0.55}, "initial-state_part_in_r²SCAN_eV": 0.65, "final-state_part_in_r²SCAN_eV": -0.05}], "in_r²SCAN": {"bader_charge_without_and_with_the_hole_e": [1.82, 0.47], "correction_for_the_hole's_images_already_included_eV": 0.0}}], "agreement_of_the_functionals": {"shifts_whose_sign_they_agree_on": 7, "shifts_whose_sign_they_disagree_on": 0, "their_mean_span": "0.09 eV, or 5% of the shifts' mean size"}, "clean_face's_top_atoms'_binding_energies_in_r²SCAN_eV": ["Al bonded to 6 Ni and 4 Al, 0.0 Å deep: 72.25", "Ni bonded to 6 Al and 4 Ni, 0.2 Å deep: 852.50", "Al bonded to 8 Ni and 6 Al, 2.1 Å deep: 72.27", "Ni bonded to 8 Al and 6 Ni, 2.1 Å deep: 852.83"], "structure": {"about": "In Å, with z along the outward normal. The atoms with lines are numbered, and the rest of the species and the slab's nearest atoms follow.", "cell_ang": [[11.43, 0.0, 0.0], [-5.715, 8.082, 0.0], [0.0, 0.0, 21.0]], "atoms": ["Cr1 0.00 0.00 0.00", "O2 2.57 -1.60 -0.53", "C3 1.75 -0.74 -0.87", "O4 -2.03 0.24 2.20", "C5 0.49 1.83 0.30", "Ni6 1.48 0.05 -2.49", "Al7 -2.91 2.17 -2.40", "C -1.26 0.17 1.35", "O 0.78 2.84 0.73", "C -1.72 0.81 -0.88", "O -2.52 1.69 -0.53", "C 1.20 -0.23 1.39", "O 1.93 -0.35 2.26", "C -0.47 -1.84 0.24", "O -0.75 -2.86 0.68", "Ni -1.45 0.05 -2.50", "Al 2.95 -2.06 -2.40", "Ni -4.31 4.10 -2.74", "Al 2.88 0.05 -4.55", "Ni -1.36 4.09 -2.74", "Al 2.93 2.10 -2.52", "Al 0.05 2.12 -2.57", "Al 0.02 0.05 -4.57", "Al -0.01 -2.01 -2.56", "Ni -4.32 0.05 -2.71", "Ni -4.26 2.07 -4.59", "Ni -1.43 2.06 -4.55", "Al -5.71 2.09 -2.48", "Ni 1.47 -1.96 -4.55", "Ni 1.46 2.03 -4.58", "Ni 4.37 0.06 -2.71", "Al -2.84 4.10 -4.60", "Al -2.84 0.06 -4.56", "Al -2.89 -1.99 -2.52"]}, "run_times": ["the ground state of a slab in VASP, in PBEsol and then RPBE and then r²SCAN (77 atoms): 1,707 s on 16 vCPUs (AMD EPYC).", "a core hole of a slab in VASP, in PBEsol and then RPBE and then r²SCAN, 7 runs (77 atoms): 989 to 2,521 s each on 16 vCPUs (AMD EPYC, Intel Xeon)."]}